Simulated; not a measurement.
{"formula": "Ca5LaAu6", "space_group": "Cmmm", "property": "Mössbauer parameters", "of": {"nucleus": "197Au"}, "method": {"name": "r²SCAN", "program": "dft", "known_error": "Those of linear gold(I) were 11 to 38% too small, and those of square-planar gold(III) up to 1.9 mm/s off, most of all where the measured one is near zero."}, "notes": ["Spin–orbit coupling is left out, which can move the gradients at and beside Au. In our tests it moved some heavy elements' by next to nothing, and Bi's in Bi₂Se₃ by over half.", "The line was fitted to shifts from −1.47 to +2.45 mm/s, so one outside that range may be further off."], "caution": "Some of these results are doubtful; see the notes after them.", "values": {"sites": {"Au1": {"isomer_shift_mm_per_s": null, "quadrupole_splitting_mm_per_s": -0.51, "Vzz_1e21_V_per_m2": -4.81, "asymmetry": 0.09, "Vzz_axis": "along b"}, "Au2": {"isomer_shift_mm_per_s": null, "quadrupole_splitting_mm_per_s": 0.42, "Vzz_1e21_V_per_m2": 3.92, "asymmetry": 0.23, "Vzz_axis": "along its bonds to Ca and La"}}}, "structure": {"cell": {"a": 5.159, "b": 15.437, "c": 7.245}, "sites": [["Ca", "2a", 0, 0, 0], ["Ca", "4i", 0, 0.3337, 0], ["Ca", "4j", 0, 0.3296, 0.5], ["La", "2d", 0, 0, 0.5], ["Au", "4l", 0, 0.5, 0.2511], ["Au", "8n", 0, 0.166, 0.2463]], "relaxed_in": "r²SCAN", "starting_structure": "a calculated one from the Alexandria database"}, "ground_state": {"method": "r²SCAN", "program": "dft", "energy_above_hull_meV_per_atom": 34, "magnetic_order": "none"}, "notes_on_the_results": {"notes": ["The parameters are for atoms at rest. Velocities are for the γ ray of 77.3 keV. The splitting has the sign of eQVzz, for the ground level's tabulated quadrupole moment Q of +547 mb (Stone, IAEA, INDC(NDS)-0833, 2021). A site's number counts its element's sites in the structure's order.", "At Au1 the isomer shift comes out as +6.65 mm/s.", "At Au1, a coarser mesh of k-points changes the quadrupole splitting by 0.12 mm/s.", "At Au2 the isomer shift comes out as +6.61 mm/s.", "At Au2, a coarser mesh of k-points changes the quadrupole splitting by 0.08 mm/s.", "By Löwdin's projections in the DFT code, Au1's d orbitals hold 9.67 electrons, and dxy + dx²−y² − (dxz + dyz)/2 − dz² is −0.02, with z along the axis of Vzz; Au2's d orbitals hold 9.69 electrons, and dxy + dx²−y² − (dxz + dyz)/2 − dz² is +0.02, with z along the axis of Vzz. These counts move charge from anions to cations, so they compare only between sites with like neighbours, and to about 0.03 electron. A positive imbalance makes Vzz more positive, but uneven p orbitals, which aren't counted, often outweigh it.", "The isomer shift is against a source in Pt, from the density at the nucleus by a straight line that is fitted to the measured shifts of 12 sites. It misses those by nearly a fifth of their range, so the shift isn't given as a value."]}, "run_times": {"this_property": ["r²SCAN single point with electric field gradients (12 atoms, 648 k-points): 2.4 min on 4 vCPUs (Intel Xeon).", "r²SCAN single point with electric field gradients on a coarser k-mesh as a check (12 atoms, 320 k-points): 85 s on 4 vCPUs (Intel Xeon).", "r²SCAN single point (12 atoms, 320 k-points): 15 s on 16 vCPUs (AMD EPYC).", "Together these used 19 vCPU-minutes."]}}